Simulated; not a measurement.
{"material": "amorphous Si₃₇Ge₂₇Te₃₆", "family": "selector and phase-change alloys", "design": {"base": "Ge", "second": "Si", "second_percent": 37, "third": "Te", "third_percent": 36, "fourth": null, "fourth_percent": 0}, "nominal_atomic_percent": {"Ge": 27.0, "Si": 37.0, "Te": 36.0}, "method": "One cell of this glass, which learned potentials quenched from the melt and DFT then relaxed. One cell's values scatter about the glass's. The melts were cooled under a load, which was chosen to bring six trial glasses near their measured densities. So fast a quench leaves more disorder than a real glass has, and the composition may really crystallise or unmix. The cells were relaxed in r²SCAN+rVV10 at one k-point, without spin, first by VASP and then more tightly by our DFT code, which moved this cell's atoms by up to 0.04 Å. The density, the neighbours, the spectrum and HSE06's levels are our DFT code's, of the cells as it left them. The moduli, the formation energy and any dielectric constant are VASP's, of the cells as VASP had left them. A cell counts as relaxed if no force is over 0.15 eV/Å. A learned potential proposes how the ions follow a strain or a field, and directions in which it slides are pinned. That can leave one cell's modulus a fifth too high. The moduli are Voigt's averages, an upper bound. Neighbours are counted within 0.4 Å of the sum of their covalent radii but not across four-membered rings, and their means are over the atoms. The mean bond length averages each kind of bond's median. The formation energy is from the elements' crystals and molecules, whose runs had their own cutoff and k-meshes, with no correction. The electrons' responses are plain r²SCAN's. The spectrum is our DFT code's, of independent electrons on a 2×2×2 mesh, with the empty bands raised by HSE06's shift. Tauc's line is fitted where α is 100,000 to 400,000 per cm. The index is at 1550 nm, from that spectrum alone. The index leaves out the defects' absorption, below the Tauc gap or under 0.25 eV in r²SCAN. From that cut up to the foot of the range of Tauc's fit, or to 0.2 eV above the cut if that is higher, ε₂ is capped by a curve of Tauc's form, (1 − cut/E)², which is scaled to meet the spectrum there, so that ε₂ falls to zero with no step. That shape is a choice. The cut, and the share of ε₂ that the cap keeps, are the whole glass's. A nearly gapless cell's index can be a fifth from the others'. In plain r²SCAN this cell's gap is 0.28 eV at Γ, but 0.15 eV on the spectrum's mesh, so a gap at Γ overstates its band gap.", "check_against_measurements": {"summary": "Against measurements on chalcogenide films and glasses, this method's mean error, and its root-mean-square error in a change, were: density 3% low and 4% (32 cases, and 1 with no value); Young's modulus 14% low and 20% (32 cases); index 7% high and 11% (18 cases); dielectric constant κ 4% high and 24% (8 cases, and 2 with no value); Tauc gap 22% low and 29% (27 cases). Over amorphous materials of all sorts, they were 1% high and 2% for 50 bond lengths, and 1% high and 13% for 53 coordination numbers. Between like materials the Tauc gap did no better than predicting no change. There were too few cases to judge dielectric constant κ. No formation energy or thermal conductivity was compared. The check didn't have the cap on the spectrum, or our DFT code's relaxation, spectra and levels, so the errors with those are untested.", "properties": {"density": {"bar": "met", "least_change_taken_as_resolved": "10%"}, "Young's modulus": {"bar": "missed, with an error in a change of 20%, against a bar of 13% and 44% for predicting no change", "least_change_taken_as_resolved": "22%"}, "refractive index": {"bar": "missed, with an error in a change of 11%, against a bar of 3.5% and 22% for predicting no change", "least_change_taken_as_resolved": "13%"}, "mean bond length": {"bar": "missed, with an error in a change of 2.7% among films, against a bar of 2% and 22% for predicting no change", "least_change_taken_as_resolved": "4%"}, "mean coordination number": {"bar": "missed, with an error in a change of 13% (15% among films), against a bar of 10% and 69% for predicting no change", "least_change_taken_as_resolved": "17%"}}, "failed": {"Tauc gap, between like materials": "an error in a change of 29%, against a bar of 9% and 24% for predicting no change"}}, "atoms_in_the_cell": {"Ge": 27, "Si": 37, "Te": 36}, "density_g_per_cm3": 4.431, "youngs_modulus_gpa": null, "mean_coordination": 3.28, "mean_bond_length_angstrom": 2.508, "formation_energy_ev_per_atom": 0.109, "refractive_index": 3.75, "tauc_gap_ev": 0.894, "bulk_modulus_gpa": null, "shear_modulus_gpa": null, "hse06_gap_between_levels_at_gamma_ev": 0.53, "failures": ["It gave no response to a field. As VASP had left it, its gap in r²SCAN is under 0.25 eV, which is too narrow for a finite field."], "structure_from_the_learned_potential": {"cubic_cell_side_angstrom": 14.161, "positions_angstrom": {"Ge": [[3.141, 1.869, 9.548], [9.696, 13.076, 4.733], [12.818, 8.568, 13.688], [5.706, 2.155, 9.936], [12.737, 6.709, 10.579], [4.937, 7.729, 11.697], [6.41, 11.481, 3.805], [2.968, 8.905, 2.73], [11.208, 7.369, 3.785], [13.294, 13.462, 6.21], [9.951, 10.391, 1.919], [12.004, 3.97, 12.746], [0.155, 0.76, 2.623], [7.368, 7.846, 11.027], [10.365, 10.865, 5.397], [12.329, 10.388, 1.19], [1.777, 3.947, 8.516], [12.039, 9.052, 11.221], [2.7, 1.42, 5.473], [7.347, 13.507, 5.134], [12.815, 11.115, 5.418], [8.032, 14.1, 1.152], [11.139, 14.112, 1.557], [9.301, 0.419, 8.215], [10.852, 5.043, 10.762], [4.589, 0.698, 1.766], [14.007, 13.623, 8.73]], "Si": [[6.354, 10.894, 1.441], [13.457, 8.022, 4.265], [0.484, 6.225, 3.256], [9.489, 12.672, 2.426], [12.8, 1.861, 11.844], [5.869, 9.572, 5.176], [13.514, 10.163, 3.251], [9.934, 10.33, 7.609], [1.533, 3.224, 13.991], [1.958, 7.035, 1.61], [2.601, 6.937, 6.39], [0.862, 7.865, 7.72], [9.837, 1.18, 0.008], [13.936, 4.815, 13.971], [2.117, 12.083, 4.408], [0.301, 13.81, 0.486], [10.302, 3.438, 0.311], [13.354, 8.954, 6.467], [6.996, 0.27, 7.461], [1.527, 10.773, 2.637], [11.443, 0.484, 5.206], [10.801, 0.602, 12.121], [0.93, 14.046, 4.728], [12.487, 12.616, 0.315], [12.072, 1.445, 3.145], [1.981, 5.315, 4.813], [3.877, 5.66, 1.444], [3.621, 8.709, 5.103], [0.676, 1.265, 12.948], [13.099, 5.027, 1.942], [7.87, 9.677, 8.455], [1.544, 8.552, 9.894], [9.612, 9.148, 3.956], [11.322, 3.624, 2.513], [4.742, 9.203, 1.187], [0.572, 7.057, 13.828], [3.765, 4.08, 13.837]], "Te": [[11.361, 6.839, 1.175], [2.421, 0.065, 7.772], [4.37, 13.085, 4.177], [6.077, 10.963, 7.273], [2.384, 0.172, 11.481], [0.169, 10.401, 10.867], [7.006, 1.346, 3.203], [5.586, 2.357, 13.851], [1.86, 2.701, 2.311], [9.093, 1.576, 10.564], [11.246, 8.162, 7.728], [7.864, 10.395, 10.852], [5.871, 12.976, 0.032], [7.548, 7.187, 8.493], [5.815, 13.617, 9.516], [1.188, 6.45, 11.413], [10.428, 2.228, 6.669], [3.694, 9.568, 13.082], [0.829, 3.346, 5.986], [2.212, 12.155, 0.594], [3.975, 9.036, 9.561], [5.974, 7.014, 0.971], [4.32, 4.955, 3.871], [13.144, 2.004, 9.339], [7.585, 7.795, 4.684], [8.213, 9.746, 0.15], [9.437, 6.765, 12.4], [4.615, 5.106, 11.656], [10.751, 12.415, 8.833], [8.13, 4.467, 13.616], [3.906, 5.482, 7.962], [10.331, 4.967, 4.467], [6.297, 2.645, 7.297], [2.33, 10.517, 6.384], [11.334, 12.285, 12.254], [13.671, 5.732, 8.244]]}}, "structure_relaxed_by_dft": {"cubic_cell_side_angstrom": 14.171, "positions_angstrom": {"Ge": [[3.204, 1.909, 9.495], [9.737, 13.143, 4.686], [12.699, 8.563, 13.676], [5.684, 1.969, 9.98], [12.713, 6.605, 10.546], [4.942, 7.667, 11.694], [6.378, 11.513, 3.769], [2.943, 8.91, 2.707], [11.2, 7.394, 3.868], [13.334, 13.494, 6.219], [9.956, 10.425, 1.897], [12.008, 3.957, 12.819], [0.205, 0.743, 2.636], [7.375, 7.826, 11.0], [10.367, 10.934, 5.388], [12.34, 10.416, 1.197], [1.857, 4.017, 8.833], [11.975, 8.961, 11.074], [2.764, 1.431, 5.568], [7.393, 13.486, 5.129], [12.833, 11.15, 5.448], [8.025, 14.161, 1.196], [11.205, 14.139, 1.538], [9.375, 0.363, 8.203], [10.815, 4.974, 10.842], [4.577, 0.702, 1.603], [14.079, 13.673, 8.712]], "Si": [[6.336, 10.919, 1.393], [13.461, 8.052, 4.311], [0.482, 6.239, 3.311], [9.521, 12.713, 2.39], [12.826, 1.842, 11.899], [5.836, 9.595, 5.116], [13.511, 10.192, 3.272], [9.913, 10.44, 7.601], [1.507, 3.253, 14.009], [1.922, 7.042, 1.599], [2.632, 6.942, 6.438], [0.8, 7.758, 7.736], [9.841, 1.189, 0.02], [13.919, 4.842, 14.042], [2.132, 12.106, 4.397], [0.343, 13.818, 0.473], [10.3, 3.439, 0.383], [13.376, 8.998, 6.517], [7.067, 0.236, 7.448], [1.51, 10.792, 2.639], [11.495, 0.523, 5.211], [10.811, 0.604, 12.132], [0.975, 14.088, 4.761], [12.526, 12.638, 0.285], [12.132, 1.467, 3.146], [1.97, 5.309, 4.889], [3.844, 5.676, 1.433], [3.581, 8.719, 5.078], [0.714, 1.274, 12.961], [13.089, 5.058, 2.013], [7.847, 9.736, 8.404], [1.504, 8.449, 9.893], [9.623, 9.197, 3.953], [11.333, 3.638, 2.576], [4.69, 9.238, 1.14], [0.495, 7.103, 13.837], [3.722, 4.131, 13.795]], "Te": [[11.349, 6.853, 1.251], [2.519, 14.148, 7.812], [4.352, 13.14, 4.127], [5.961, 10.942, 7.257], [2.581, 0.326, 11.597], [0.125, 10.312, 10.843], [6.961, 1.359, 3.229], [5.532, 2.385, 13.796], [1.951, 2.661, 2.285], [9.091, 1.524, 10.548], [11.203, 8.263, 7.741], [7.811, 10.399, 10.829], [6.012, 12.986, 14.078], [7.554, 7.219, 8.466], [5.937, 13.435, 9.44], [1.129, 6.35, 11.436], [10.487, 2.248, 6.705], [3.668, 9.555, 13.004], [0.929, 3.352, 6.212], [2.226, 12.119, 0.59], [3.942, 8.956, 9.54], [5.949, 7.044, 0.927], [4.317, 5.01, 3.893], [13.238, 2.089, 9.422], [7.567, 7.84, 4.568], [8.189, 9.658, 0.2], [9.417, 6.772, 12.428], [4.549, 5.049, 11.536], [10.835, 12.421, 8.861], [8.154, 4.503, 13.69], [4.076, 5.378, 7.765], [10.272, 4.984, 4.505], [6.423, 2.622, 7.393], [2.266, 10.534, 6.359], [11.253, 12.283, 12.31], [13.399, 5.793, 8.127]]}}, "structure_as_vasp_had_left_it": {"cubic_cell_side_angstrom": 14.173, "positions_angstrom": {"Ge": [[3.198, 1.909, 9.516], [9.735, 13.155, 4.693], [12.692, 8.563, 13.667], [5.691, 1.974, 10.008], [12.713, 6.597, 10.542], [4.935, 7.67, 11.704], [6.382, 11.517, 3.759], [2.946, 8.913, 2.706], [11.203, 7.395, 3.878], [13.338, 13.498, 6.227], [9.956, 10.427, 1.899], [12.011, 3.954, 12.829], [0.209, 0.741, 2.642], [7.37, 7.814, 10.999], [10.365, 10.94, 5.394], [12.343, 10.414, 1.196], [1.837, 4.011, 8.832], [11.969, 8.961, 11.036], [2.779, 1.431, 5.572], [7.386, 13.498, 5.133], [12.836, 11.153, 5.451], [8.023, 14.168, 1.193], [11.209, 14.143, 1.545], [9.378, 0.364, 8.207], [10.816, 4.955, 10.838], [4.561, 0.69, 1.587], [14.081, 13.671, 8.725]], "Si": [[6.339, 10.919, 1.379], [13.468, 8.056, 4.312], [0.483, 6.244, 3.31], [9.516, 12.717, 2.392], [12.83, 1.838, 11.91], [5.839, 9.597, 5.111], [13.515, 10.193, 3.273], [9.919, 10.441, 7.611], [1.509, 3.253, 14.013], [1.919, 7.045, 1.594], [2.634, 6.945, 6.434], [0.805, 7.756, 7.732], [9.843, 1.194, 0.023], [13.925, 4.842, 14.051], [2.132, 12.107, 4.4], [0.341, 13.819, 0.477], [10.303, 3.439, 0.394], [13.388, 8.998, 6.517], [7.064, 0.246, 7.454], [1.508, 10.797, 2.642], [11.498, 0.533, 5.217], [10.814, 0.605, 12.141], [0.982, 14.09, 4.769], [12.529, 12.638, 0.289], [12.139, 1.474, 3.154], [1.974, 5.315, 4.883], [3.839, 5.68, 1.424], [3.584, 8.723, 5.081], [0.712, 1.272, 12.972], [13.089, 5.064, 2.016], [7.854, 9.732, 8.408], [1.505, 8.446, 9.887], [9.62, 9.197, 3.957], [11.341, 3.642, 2.584], [4.687, 9.247, 1.127], [0.49, 7.103, 13.839], [3.72, 4.13, 13.793]], "Te": [[11.347, 6.854, 1.254], [2.523, 14.15, 7.823], [4.349, 13.147, 4.119], [5.975, 10.947, 7.253], [2.574, 0.309, 11.611], [0.123, 10.315, 10.825], [6.949, 1.369, 3.223], [5.528, 2.381, 13.789], [1.973, 2.651, 2.283], [9.092, 1.526, 10.556], [11.212, 8.261, 7.741], [7.815, 10.392, 10.834], [6.027, 12.981, 14.056], [7.561, 7.214, 8.457], [5.931, 13.437, 9.441], [1.129, 6.348, 11.436], [10.493, 2.26, 6.713], [3.651, 9.574, 12.997], [0.927, 3.353, 6.196], [2.23, 12.124, 0.591], [3.943, 8.963, 9.536], [5.945, 7.048, 0.907], [4.323, 5.017, 3.886], [13.244, 2.098, 9.433], [7.561, 7.835, 4.554], [8.194, 9.646, 0.198], [9.424, 6.768, 12.424], [4.545, 5.044, 11.531], [10.842, 12.42, 8.875], [8.155, 4.499, 13.7], [4.065, 5.383, 7.778], [10.273, 4.981, 4.516], [6.434, 2.639, 7.416], [2.273, 10.54, 6.368], [11.246, 12.283, 12.322], [13.409, 5.785, 8.117]]}}, "notes_on_the_results": {"why_null": "Values of youngs_modulus_gpa, bulk_modulus_gpa and shear_modulus_gpa that aren't known to be sound are left out."}, "run_times": ["melt and quench on a learned NEP in LAMMPS, and an anneal on PET-MAD-S 1.6, 6 runs (100 atoms): 1,222 to 1,264 s each on 4 vCPUs (AMD EPYC).", "r²SCAN+rVV10 relaxation in our DFT code, 6 runs (100 atoms): 67 to 128 s each on 8 vCPUs (Intel Xeon).", "r²SCAN optical spectrum and HSE06 levels in our DFT code, 6 runs (100 atoms): 74 to 204 s each on 16 vCPUs (AMD EPYC, Intel Xeon)."]}